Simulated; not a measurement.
{"formula": "KMnBr4", "space_group": "P-1", "property": "electric field gradients and quadrupole couplings", "method": {"name": "r²SCAN+U+rVV10 (U = 1.7 eV on Mn)", "program": "dft", "known_error": "In our tests on 74 crystals, none a known magnet or with a U, 83 quadrupole couplings lay typically 10% from the measured ones, but small ones can be far off, and in four salts with nearly degenerate d orbitals Fe's Mössbauer splittings were mostly 1.6 to 3 times too large."}, "notes": ["The gradients are for atoms at rest. Vzz is the tensor's principal value of largest size. A coupling is the size of eQVzz/h, for the isotope's tabulated quadrupole moment Q (Stone, IAEA, INDC(NDS)-0833, 2021). A site's number counts its element's sites in the structure's order.", "The gradients are those of the magnetic state, whose order, uneven filling of the orbitals or slight distortion can give a site a gradient or an asymmetry that the structure's symmetry forbids. Where it makes a site's atoms differ, the largest is given. An NQR line leaves out the hyperfine field of that order, which would split it.", "The remaining notes are on the crystal's structure and ground state.", "In our tests on five chlorides and bromides, the gap in r²SCAN with a U was up to 1.5 eV too narrow.", "r²SCAN+U+rVV10 can choose the wrong magnetic order, or give one to a crystal that really has none.", "With a U, an order of the d orbitals can distort a crystal far more than it really does."], "caution": "The crystal's structure or ground state is in some doubt; see the notes after the results.", "structure": {"cell": {"a": 6.664, "b": 7.582, "c": 8.276, "alpha": 99.39, "beta": 102.71, "gamma": 112.91}, "sites": [["K", "2i", 0.2316, 0.1224, 0.345], ["Mn", "2i", 0.3271, 0.5938, 0.1162], ["Br", "2i", 0.0104, 0.7448, 0.0105], ["Br", "2i", 0.2523, 0.583, 0.3933], ["Br", "2i", 0.3673, 0.0623, 0.7478], ["Br", "2i", 0.3887, 0.5859, 0.8289]], "relaxed_in": "r²SCAN+U+rVV10 (U = 1.7 eV on Mn)", "starting_structure": "a calculated one from the Alexandria database"}, "values": {"sites": {"K": {"Vzz_1e21_V_per_m2": -1.19, "asymmetry": 0.6, "isotope": "39K", "quadrupole_coupling_size_MHz": 1.73, "highest_NQR_line_MHz": 0.915}, "Mn": {"Vzz_1e21_V_per_m2": -0.76, "asymmetry": 0.3, "isotope": "55Mn", "quadrupole_coupling_size_MHz": 6.1, "highest_NQR_line_MHz": 1.8}, "Br1": {"Vzz_1e21_V_per_m2": 26.7, "asymmetry": 0.79, "Vzz_axis": "towards a neighbouring Mn", "isotope": "79Br", "quadrupole_coupling_size_MHz": 199, "highest_NQR_line_MHz": 110}, "Br2": {"Vzz_1e21_V_per_m2": 37.6, "asymmetry": 0.18, "Vzz_axis": "towards a neighbouring Mn", "isotope": "79Br", "quadrupole_coupling_size_MHz": 280, "highest_NQR_line_MHz": 141}, "Br3": {"Vzz_1e21_V_per_m2": 34.0, "asymmetry": 0.22, "Vzz_axis": "towards a neighbouring Mn", "isotope": "79Br", "quadrupole_coupling_size_MHz": 254, "highest_NQR_line_MHz": 128}, "Br4": {"Vzz_1e21_V_per_m2": 27.7, "asymmetry": 0.74, "Vzz_axis": "towards a neighbouring Mn", "isotope": "79Br", "quadrupole_coupling_size_MHz": 207, "highest_NQR_line_MHz": 112}}}, "ground_state": {"method": "r²SCAN+U+rVV10", "program": "dft", "energy_above_hull_meV_per_atom": 67, "magnetic_order": "antiferromagnetic", "kind_of_order_is_decided_in_this_method": false}, "notes_on_the_results": {"notes": ["By Löwdin's projections, Br2's p orbital along the axis of Vzz holds 1.61 electrons, and the two across it 1.94 each on average; Br3's p orbital along the axis of Vzz holds 1.65 electrons, and the two across it 1.94 each on average; Br4's p orbital along the axis of Vzz holds 1.68 electrons, and the two across it 1.90 each on average. These counts move charge from anions to cations, so they compare only between sites with like neighbours, and to about 0.03 electron. In our tests such counts followed large changes of a gradient, but not always those of about 10%.", "The remaining notes are on the crystal's structure and ground state.", "The crystal's relaxation began in space group C2/c with 12 atoms in the primitive cell, and didn't keep that symmetry.", "The magnetic order is undecided, since the lowest states are too close to rank with confidence.", "The gap depends on the order: in r²SCAN+U+rVV10 and on the same k-points, another state, with a net moment of 4.0 μB per formula unit, has a gap that is 0.21 eV narrower.", "The electrons with a U may settle in several states, and this is the lowest that a search found in this cell."]}, "run_times": {"this_property": ["r²SCAN+U+rVV10 single point with electric field gradients (24 atoms, 72 k-points, spin-polarised): 3.9 min on 16 vCPUs (Intel Xeon).", "r²SCAN+U+rVV10 single point (24 atoms, 72 k-points, spin-polarised): 4.6 min on 16 vCPUs (Intel Xeon).", "Together these used 2.3 vCPU-hours."]}}